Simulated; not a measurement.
{"formula": "Li2ScTiO4", "space_group": "Imm2", "property": "electric field gradients and quadrupole couplings", "method": {"name": "r²SCAN+U (U = 1.4 eV on Ti)", "program": "dft", "known_error": "In our tests on 74 crystals, none a known magnet or with a U, 83 quadrupole couplings lay typically 10% from the measured ones, but small ones can be far off, and in four salts with nearly degenerate d orbitals Fe's Mössbauer splittings were mostly 1.6 to 3 times too large."}, "notes": ["The gradients are for atoms at rest. Vzz is the tensor's principal value of largest size. A coupling is the size of eQVzz/h, for the isotope's tabulated quadrupole moment Q (Stone, IAEA, INDC(NDS)-0833, 2021). A site's number counts its element's sites in the structure's order.", "The gradients are those of the magnetic state, whose order, uneven filling of the orbitals or slight distortion can give a site a gradient or an asymmetry that the structure's symmetry forbids. Where it makes a site's atoms differ, the largest is given. An NQR line leaves out the hyperfine field of that order, which would split it.", "The remaining notes are on the crystal's structure and ground state.", "r²SCAN+U can choose the wrong magnetic order, or give one to a crystal that really has none.", "A U can give moments to a compound with one d electron that really has none, as it does the metal SrVO₃, and VO₂, whose ions really pair.", "With a U, an order of the d orbitals can distort a crystal far more than it really does."], "caution": "Some of these results are doubtful; see the notes after them.", "values": {"sites": {"Li1": {"Vzz_1e21_V_per_m2": 0.137, "asymmetry": 0.27, "isotope": "7Li", "quadrupole_coupling_size_MHz": 0.132, "highest_NQR_line_MHz": 0.067}, "Li2": {"Vzz_1e21_V_per_m2": 0.159, "asymmetry": 0.52, "isotope": "7Li", "quadrupole_coupling_size_MHz": 0.154, "highest_NQR_line_MHz": 0.081}, "Sc": {"Vzz_1e21_V_per_m2": -2.62, "asymmetry": 0.94, "Vzz_axis": "along a (towards a neighbouring O)", "isotope": "45Sc", "quadrupole_coupling_size_MHz": 13.9, "highest_NQR_line_MHz": 2.7}, "Ti": {"Vzz_1e21_V_per_m2": 6.42, "asymmetry": 0.3, "isotope": "49Ti", "quadrupole_coupling_size_MHz": 38.4, "highest_NQR_line_MHz": 8.15}, "O1": {"Vzz_1e21_V_per_m2": 1.08, "asymmetry": 0.39, "isotope": "17O", "quadrupole_coupling_size_MHz": 0.667, "highest_NQR_line_MHz": 0.194}, "O2": {"Vzz_1e21_V_per_m2": 2.62, "asymmetry": 0.79, "isotope": "17O", "quadrupole_coupling_size_MHz": 1.62, "highest_NQR_line_MHz": 0.444}, "O3": {"Vzz_1e21_V_per_m2": 2.3, "asymmetry": 0.54, "isotope": "17O", "quadrupole_coupling_size_MHz": 1.43, "highest_NQR_line_MHz": 0.407}, "O4": {"Vzz_1e21_V_per_m2": 1.94, "asymmetry": 0.21, "isotope": "17O", "quadrupole_coupling_size_MHz": 1.2, "highest_NQR_line_MHz": 0.357}}}, "structure": {"cell": {"a": 4.041, "b": 4.214, "c": 9.077}, "sites": [["Li", "2a", 0, 0, 0], ["Li", "2b", 0, 0.5, 0.2949], ["Sc", "2a", 0, 0, 0.5315], ["Ti", "2b", 0, 0.5, 0.767], ["O", "2a", 0, 0, 0.2869], ["O", "2a", 0, 0, 0.7629], ["O", "2b", 0, 0.5, 0.5358], ["O", "2b", 0, 0.5, 0.9968]], "relaxed_in": "r²SCAN+U (U = 1.4 eV on Ti)", "starting_structure": "a calculated one, made by putting other elements into a structure from the Materials Project or the Crystallography Open Database and relaxing it with the learned potential PET-OMat"}, "ground_state": {"method": "r²SCAN+U", "program": "dft", "energy_above_hull_meV_per_atom": 6, "magnetic_order": "antiferromagnetic"}, "notes_on_the_results": {"notes": ["Where the asymmetry is near 1, Vzz's sign and axis say little.", "The remaining notes are on the crystal's structure and ground state.", "The crystal's relaxation began in space group I-4m2 with 8 atoms in the primitive cell, and didn't keep that symmetry.", "The pattern of the opposed spins is in doubt, since the order that was lowest in rougher runs seems to lack a change of structure by which the ground state gained.", "Against the structure on which the magnetic orders were first compared, the lowest one's relaxation strains the crystal by up to 2.4% and shifts atoms by up to 0.21 Å.", "The electrons with a U may settle in several states, and this is the lowest that a search found in this cell."]}, "run_times": {"this_property": ["r²SCAN+U single point with electric field gradients (16 atoms, 256 k-points, spin-polarised): 37 s on 16 vCPUs (Intel Xeon)."]}}